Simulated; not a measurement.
{"formula": "Ca2CeH8", "space_group": "Immm", "property": "refractive index and optical absorption", "method": {"name": "r²SCAN by independent particles, moved to HSE06's gap, without excitons, local fields, phonons or spin–orbit coupling", "program": "dft", "known_error": "In our tests on 54 crystals with direct gaps over 1.2 eV, it missed the refractive index measured below the gap by 3% on average, while Abbe numbers were about a quarter too high, and absorption near the edge was often only half the measured."}, "notes": ["r²SCAN misplaces the f levels of Ce, so the transitions from or to them are unreliable.", "The onsets share the error of HSE06's gap. In our three tests on gaps that end in an empty f level, HSE06 without spin–orbit coupling lay 0 to 1.1 eV above the measured optical gap.", "Coordinates of k are in the reciprocal axes of the conventional cell.", "The remaining notes are on the crystal's structure and ground state.", "r²SCAN leaves the 4f electron of trivalent Ce at the Fermi level, which can make an insulator a metal. A partly filled 4f shell has several states in r²SCAN, and a calculation can end in one that is up to 0.1 eV per atom above the lowest.", "The gap in r²SCAN is typically 20 to 30% too narrow, by our tests."], "caution": "Some of these results are doubtful; see the notes after them.", "structure": {"cell": {"a": 3.609, "b": 5.574, "c": 11.13}, "sites": [["Ca", "4i", 0, 0, 0.3217], ["Ce", "2a", 0, 0, 0], ["H", "4h", 0, 0.2313, 0.5], ["H", "4j", 0.5, 0, 0.1375], ["H", "8l", 0, 0.2592, 0.1537]], "relaxed_in": "r²SCAN", "starting_structure": "a calculated one from the Alexandria database"}, "values": {"refractive_index_at_long_wavelengths": 2.44, "electronic_permittivity": 5.98, "refractive_index_at_589_nm": 2.86, "refractive_index_at_589_nm_by_polarisation": {"along a": 3.08, "along b": 2.86, "along c": 2.61}, "birefringence_at_long_wavelengths": 0.221, "birefringence_at_589_nm": 0.479, "abbe_number": null, "onset_of_direct_absorption_at_1_per_μm_eV": 2.24, "onset_above_band_gap_eV": 0.14, "onset_of_direct_absorption_at_10_per_μm_eV": 2.36, "direct_absorption_at_589_nm_per_μm": 0, "efficiency_of_an_ideal_solar_cell_0.5_μm_thick_by_direct_absorption_percent": 17.2}, "ground_state": {"method": "r²SCAN", "program": "dft", "energy_above_hull_meV_per_atom": 39, "magnetic_order": "none"}, "notes_on_the_results": {"notes": ["Every transition is moved up by 0.87 eV, which makes the least direct gap 2.11 eV, as in HSE06. That is also its band gap, to within 0.02 eV.", "The transition across r²SCAN's least direct gap, at a point near k = (0, 0.37, 1), is forbidden or nearly so: its Kane energy 2|p|²/m is under 0.01 eV. No transition at that point up to 3.0 eV higher has a mean Kane energy of 1 eV.", "Some polarisation reaches 1 per μm at 2.21 eV, and at 2.39 eV all of them do, a spread of 0.19 eV. By axis, it is first reached at 2.21 eV along a, 2.22 eV along b and 2.39 eV along c.", "Up to 9 eV, the mean ε₂, smoothed by 0.1 eV, has peaks of 7.2 at 3.3 eV and 6.2 at 6.0 eV.", "The mean index rises by 0.0871 from 656 to 486 nm, for an Abbe number of 21.4, which doesn't count, since the crystal absorbs at or near those wavelengths.", "Sunlight (AM1.5G) offers 12.5 mA/cm² above the band gap of 2.10 eV, of which a film 500 nm thick on a mirror, with no reflection at its front, absorbs 10.4. With only the radiative loss of a perfect absorber with that gap, a film's efficiency would be 17.2%.", "Spin–orbit coupling, which is left out, narrows the least direct gap by 0.08 eV, and may move the onsets by as much. The absorption at 589 nm could then be much stronger."]}, "run_times": {"this_property": ["HSE06 single point with band energies (11 atoms, 135 k-points, bands at 7 k-points): 62 s on 16 vCPUs (AMD EPYC).", "r²SCAN single point with independent-particle optics (11 atoms, 135 k-points, 70 bands, k·p interpolation between the k-points): 36 s on 4 vCPUs (Intel Xeon).", "r²SCAN single point with independent-particle optics (11 atoms, 135 k-points, 1 k-point for the optics, 36 empty bands): 17 s on 4 vCPUs (Intel Xeon).", "Together these used 20 vCPU-minutes."]}}